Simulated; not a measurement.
{"formula": "C10H16Br4Se", "space_group": "C2/c", "property": "effective masses", "method": {"name": "r²SCAN+rVV10 without spin–orbit coupling or phonons, as the bare bands' conductivity masses, averaged over each edge's carriers at 300 K", "program": "The DFT code and BoltzTraP2 26.3.1"}, "notes": ["A carrier's mass is the harmonic mean over directions.", "The distance to the next band is the least at one k-point, among the states within 0.1 eV of the edge.", "A density-of-states mass gives the effective density of states at 300 K, and can lie under the conductivity mass where a band isn't parabolic.", "Values are capped at 50 mₑ. A heavier mass is only rough, and the interpolation's noise can make it far too light.", "Coordinates of k are in the reciprocal axes of the conventional cell.", "The remaining notes are on the crystal's structure and ground state.", "In a crystal of molecules, the gap in r²SCAN+rVV10 was typically 35 to 45% narrower than by G₀W₀ in our tests."], "structure": {"cell": {"a": 20.796, "b": 6.012, "c": 15.152, "beta": 132.64}, "sites": [["C", "8f", 0.0546, 0.0056, 0.2159], ["C", "8f", 0.0979, 0.215, 0.2957], ["C", "8f", 0.1263, 0.1098, 0.7303], ["C", "8f", 0.1806, 0.0823, 0.246], ["C", "8f", 0.1892, 0.2243, 0.3374], ["H", "8f", -0.0006, 0.0465, 0.1221], ["H", "8f", 0.0585, 0.3586, 0.2401], ["H", "8f", 0.1024, 0.2123, 0.3717], ["H", "8f", 0.1445, 0.1708, 0.161], ["H", "8f", 0.1661, 0.2175, 0.8091], ["H", "8f", 0.2101, 0.3942, 0.3428], ["H", "8f", 0.2377, 0.1493, 0.4262], ["H", "8f", 0.2431, 0.027, 0.2773], ["Se", "4e", 0, 0.7926, 0.25], ["Br", "8f", 0.0801, 0.3087, 0.5958], ["Br", "8f", 0.1419, 0.236, 0.9708]], "relaxed_in": "r²SCAN+rVV10", "starting_structure": "a measured one from the Crystallography Open Database"}, "values": {"electron_mass_mₑ": 32, "electron_masses_by_direction_mₑ": {"at 10° from the normal to the bc plane": 16, "at 10° from c": 45, "along b": "over 50"}, "electron_density_of_states_mass_mₑ": 14, "effective_density_of_conduction_states_at_300_K_per_cm3": 1.3e+21, "conduction_bottom_at": "zone-boundary point k = (1, 0, 0)", "distance_to_the_next_conduction_band_eV": 0.0, "hole_mass_mₑ": 4.7, "hole_masses_by_direction_mₑ": {"at 13° from the normal to the bc plane": 2.6, "along b": 6.2, "at 13° from c": 11}, "hole_density_of_states_mass_mₑ": 4.4, "effective_density_of_valence_states_at_300_K_per_cm3": 2.3e+20, "valence_top_at": "Γ", "distance_to_the_next_valence_band_eV": 0.0}, "ground_state": {"method": "r²SCAN+rVV10", "program": "dft", "energy_above_hull_meV_per_atom": 65, "magnetic_order": "none"}, "notes_on_the_results": {"notes": ["Electrons, whose edge lies at the zone-boundary point k = (1, 0, 0): 15.8 mₑ at 10° from the normal to the bc plane, 44.6 at 10° from c and 130 along b, with a harmonic mean of 32.2. Their density-of-states mass, with all bands and valleys, is 13.6 mₑ. At the edge's own wavevector, the next band lies 0.09 eV higher. Among the states within 0.1 eV of the edge, that vertical distance falls to zero."], "on_the_method": {"known_error": "We have no test on crystals of molecules or on bands as narrow as its electrons' and holes', whose masses depend strongly on the functional, and whose real carriers often hop as small polarons."}}, "run_times": {"this_property": ["r²SCAN+rVV10 single point with band energies, 5 runs (62 atoms, 24 k-points): from 15 s (bands at 25 k-points) to 60 s (bands at 320 k-points) on 16 vCPUs (AMD EPYC), summing to 3.0 min.", "BoltzTraP2, band interpolation and Boltzmann transport (62 atoms, 8 bands, 387 irreducible k-points): 4 s on 4 vCPUs (AMD EPYC).", "Together these used 49 vCPU-minutes."]}}